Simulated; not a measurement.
{"formula": "BaScZn2", "space_group": "P4/mmm", "property": "orbital make-up of the electronic states", "method": {"name": "r²SCAN, with Löwdin's projections of the states", "program": "our DFT code", "known_error": "In our tests on 61 crystals, our DFT code and VASP agreed within 0.05 eV on a centre and 1 point on a share nine times in ten, but another choice of orbitals often changes a share by 10 to 60% of itself, and typically moves a centre by 0.1 eV, or by 0.3 for an early metal's d and 0.7 for a metal's p."}, "notes": ["Our DFT code projects the states on free atoms' orbitals, made orthogonal by Löwdin's method, and our own script averages over energy, so counts and shares are approximate.", "A shell's centre is the mean energy of the middle 80% of its filled states, over all its element's atoms, and its marks are the means around their 10% and 90% points. Its count includes its share of the bonds, so a formally empty shell has one too.", "In our tests against measurement (in arXiv:1505.05245 and arXiv:2007.11150), r²SCAN put the d states of Zn and Cd 1.6 to 3.2 eV too high.", "Energies are from the Fermi level, and states are counted down to −17 eV. A shell may have gaps between its marks, so its centre is a mean and needn't be a level. Weight in a distant band can pull a mark far out, and the centre too.", "Densities of states are of both spins, and are converged to about 5%, except beside narrow peaks and in dips. Those at the Fermi level are averaged over about 0.1 eV, so beside a steep edge they take in its tail.", "The rest of the states lies in shells that aren't named, such as most elements' outer s, or in no orbital, as between the atoms. Most metals' empty p shells aren't projected on, so their neighbours' counts and shares take in part of that weight.", "The empty d shell of Ba is projected on for the shares, and not for the counts.", "The d shells of Ba and Sc are wide enough to take in part of the neighbours' states, so their weight in the filled states and at the Fermi level can be too high.", "These states are calculated without spin–orbit coupling, which would split Ba 5p."], "structure": {"cell": {"a": 3.586, "c": 7.644}, "sites": [["Ba", "1a", 0, 0, 0], ["Sc", "1b", 0, 0, 0.5], ["Zn", "2h", 0.5, 0.5, 0.321]], "relaxed_in": "r²SCAN", "starting_structure": "a calculated one from the Alexandria database"}, "values": {"filled_shells": {"Ba 5p": {"electrons_per_atom": 6.0, "centre_eV": -14.09, "lower_mark_eV": -14.8, "upper_mark_eV": -13.5}, "Sc 3d": {"electrons_per_atom": 2.2, "centre_eV": -1.37, "lower_mark_eV": -4.5, "upper_mark_eV": -0.2}, "Zn 3d": {"electrons_per_atom": 10.0, "centre_eV": -7.17, "lower_mark_eV": -7.4, "upper_mark_eV": -7.0}}, "states_at_the_fermi_level_per_eV_per_atom": 0.6, "mean_states_per_eV_per_atom_in_ranges_from_the_fermi_level": {"−1.5 to 0 eV": 0.7, "−0.3 to 0 eV": 0.64, "0 to 0.3 eV": 0.65, "0 to 1.5 eV": 0.87}, "shares_at_the_fermi_level_percent": {"Sc 3d": 42, "Ba 5d": 24, "Zn 3d": 1, "the rest": 33}, "states_at_the_fermi_level_per_eV_per_atom_of_its_element": {"Ba 5d": 0.58, "Sc 3d": 1.02, "Zn 3d": 0.01}}, "ground_state": {"method": "r²SCAN", "program": "our DFT code", "energy_above_hull_meV_per_atom": 96, "magnetic_order": "none"}, "notes_on_the_results": {"notes": ["Within 1.5 eV of the Fermi level the density of states, per eV and atom and averaged over about 0.1 eV, is highest (1.62) at +1.45 eV. Within 1.5 eV of the Fermi level it is lowest (0.31) at the lower end of that range."]}, "run_times": {"this_property": ["Our DFT code, r²SCAN single point with density of states, 2 runs (4 atoms, 500 k-points, 2,916-point k-mesh for the density of states): 19 s each on 4 vCPUs (AMD EPYC).", "Of these, the runs added for the analysis of the shells (methods run: r²SCAN) used 76 vCPU-seconds.", "Of these, the runs added for the analysis of the Fermi level (methods run: r²SCAN) used 76 vCPU-seconds.", "A calculation may also rest on runs that weren't added for it."]}}